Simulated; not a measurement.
{"material": "amorphous Mg₇₀Ga₂₀Zn₁₀", "nominal_atomic_percent": {"Ga": 20.0, "Mg": 70.0, "Zn": 10.0}, "how_its_cells_were_made": "The learned potential PET-MAD-S 1.6 cooled 6 melts of about 100 atoms (starting temperature 1000 to 1300 K) at 11 to 14 K/ps, with its pressure corrected to DFT's, to 45% of their starting temperature, and then to 300 K in a few ps. VASP, in r²SCAN at one k-point, without spin, then relaxed each glass's atoms and volume at 0 K. So fast a quench leaves more disorder than a real glass has, and the composition may really crystallise or unmix.", "cell": "Number 4 of 6. One cell's values scatter about the glass's.", "atoms_in_the_cell": {"Ga": 20, "Mg": 70, "Zn": 10}, "structure": {"method": "A learned potential's quench, relaxed in r²SCAN by VASP.", "cubic_cell_side_angstrom": 12.707, "positions_angstrom": {"Ga": [[2.72, 9.25, 9.65], [1.98, 6.9, 0.67], [10.22, 11.91, 8.72], [7.49, 11.04, 2.27], [2.26, 2.04, 8.97], [3.27, 5.88, 2.8], [10.66, 2.69, 4.81], [7.09, 1.83, 1.61], [10.45, 7.09, 6.94], [10.88, 8.19, 2.98], [8.19, 6.28, 5.82], [0.02, 5.71, 6.75], [10.79, 3.12, 9.51], [4.81, 3.57, 5.65], [0.73, 0.14, 7.38], [1.83, 10.79, 1.4], [6.28, 11.27, 4.54], [0.19, 4.17, 4.79], [8.01, 5.33, 3.2], [7.63, 7.0, 12.01]], "Mg": [[0.76, 3.82, 10.34], [10.06, 4.39, 7.08], [1.19, 10.97, 11.45], [5.17, 1.15, 3.68], [4.6, 5.99, 0.11], [0.67, 10.99, 3.78], [10.9, 10.89, 11.32], [1.79, 1.34, 11.98], [12.69, 10.44, 8.79], [6.5, 1.05, 6.37], [8.32, 11.27, 6.52], [5.02, 11.17, 7.09], [2.36, 6.58, 5.3], [2.07, 4.07, 0.75], [4.11, 9.19, 4.74], [4.99, 10.73, 10.45], [6.49, 12.22, 12.64], [4.55, 10.95, 2.26], [4.25, 8.03, 7.56], [5.48, 4.01, 2.8], [7.93, 8.39, 3.36], [12.31, 5.78, 12.36], [8.19, 6.9, 8.91], [2.76, 12.1, 9.12], [9.41, 0.95, 10.73], [0.51, 1.18, 4.9], [5.54, 6.4, 4.59], [1.25, 7.64, 8.05], [8.03, 9.93, 10.87], [9.8, 1.32, 7.07], [9.33, 0.13, 1.07], [12.53, 8.39, 5.25], [6.09, 5.26, 7.4], [12.58, 2.77, 2.4], [2.31, 0.64, 2.41], [11.64, 6.01, 9.3], [8.35, 0.64, 3.98], [3.23, 1.27, 6.41], [7.99, 3.09, 8.75], [11.4, 11.32, 6.14], [2.5, 6.42, 10.6], [10.51, 5.66, 4.3], [10.3, 7.87, 11.25], [7.75, 3.5, 5.21], [9.33, 9.46, 0.87], [12.3, 12.44, 1.0], [10.07, 10.82, 3.45], [9.5, 3.15, 2.19], [12.51, 8.92, 0.81], [2.68, 3.38, 3.89], [6.9, 8.7, 6.15], [5.49, 7.87, 10.35], [9.36, 4.78, 11.16], [6.76, 2.21, 11.4], [3.34, 9.07, 12.48], [0.03, 2.91, 7.42], [7.3, 4.42, 0.52], [7.0, 12.58, 9.18], [3.73, 3.57, 10.95], [0.3, 6.17, 2.74], [4.47, 1.96, 0.75], [11.47, 2.65, 12.34], [12.38, 0.72, 9.91], [6.31, 9.15, 0.54], [5.06, 2.37, 8.56], [1.99, 10.37, 6.53], [9.74, 6.3, 1.26], [9.75, 9.31, 8.33], [6.27, 5.0, 10.37], [2.86, 4.67, 7.84]], "Zn": [[9.75, 8.99, 5.44], [4.5, 0.76, 10.78], [3.58, 11.98, 12.63], [1.97, 8.49, 2.89], [6.55, 6.71, 1.79], [6.78, 9.64, 8.58], [0.27, 8.25, 10.7], [3.42, 11.89, 4.67], [4.49, 8.08, 2.22], [11.07, 0.57, 3.36]]}}, "density": {"method": "The volume that VASP's r²SCAN gave after the learned potential's quench.", "known_error": "Against 31 measured amorphous metals it was 3% high on average, and its root-mean-square error in a change was 9%.", "g_per_cm3": 3.03}, "resistivity": {"method": "Calculated by the Kubo–Greenwood formula, in r²SCAN without spin, by our plane-wave PAW DFT code, at 500 eV on a shifted 3×3×3 mesh. The formula's delta function is broadened to a half-width of 0.1 eV at 1/e of its height. The conductivity is averaged over the axes. The structure is VASP's relaxed one, with no thermal motion, so the temperature enters only by the Fermi function. Spin–orbit coupling, localisation beyond the cell, and a real sample's impurities, voids and surfaces are left out.", "known_error": "It narrowly missed our bar on 93 measured amorphous metals with under 40% of Mn, Fe and Co. It was about 10% low on average, and the root-mean-square error of the logarithm was 26% (32% among films), against 53% for one constant. By a split made afterwards, the 71 that are based on transition metals give 21% against 28%, with 83% of clearly different pairs in the right order, where our bar is 85%. All ten that measure over 300 µΩ cm came out at 0.4 to 0.7 of that. Only one of the 93 held nitrogen, and none was a boride or phosphide of an early transition metal.", "cautions": ["Some of these results are doubtful; see the notes after them."], "at_300_k_microohm_cm": 67.8, "at_other_broadenings_microohm_cm": {"0.05 eV": 79.0, "0.2 eV": 68.9, "0.4 eV": 73.0}, "notes_on_the_results": {"cautions": ["In this cell, the program found no broadening at which the conductivity is level at 300 K.", "Among the 16 checked alloys that were calculated at under 100 µΩ cm, one constant did nearly as well as this method (27% against 24%), and so good a conductor can need a larger cell."]}}, "density_of_states": {"method": "Our sums over the same levels, in r²SCAN without spin, by our plane-wave PAW DFT code, each broadened by exp(−x²/s²) with s = 0.15 eV, and counting both spins.", "known_error": "It wasn't checked against measurements. A measured Sommerfeld coefficient is larger than the bare one, by the electrons' coupling to vibrations and spins.", "at_the_fermi_level_per_ev_and_atom": 0.33}, "run_times": ["r²SCAN ground state and Kubo–Greenwood sums in our DFT code (100 atoms): 183 s on 16 vCPUs (AMD EPYC)."]}